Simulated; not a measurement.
{"formula": "TlTaBr6", "space_group": "C2/c", "property": "Bader charges", "method": {"name": "r²SCAN+rVV10, with Bader's analysis of the density", "program": "our DFT code", "known_error": "In our tests on over 100 crystals, our DFT code's and VASP's mean charges of an element differed by 0.01 e in the median, and by about 0.3 e at most, in perchlorates, where our DFT code's match a calculation with all the electrons."}, "notes": ["A Bader charge is not an oxidation state: in a salt it's usually smaller, and in an alloy it also counts how the atoms share the space.", "Our own script averages the atoms' charges, and gives any maximum of the density on a bond between two like atoms of a non-metal or metalloid to those atoms.", "The values leave out spin–orbit coupling.", "The remaining notes are on the crystal's structure and ground state.", "The gap of a halide in r²SCAN+rVV10 is typically 25 to 35% too narrow, by our tests.", "With spin–orbit coupling a gap in r²SCAN+rVV10 is usually too narrow, so it needn't be nearer the real one than the gap without."], "values": {"mean_charges_e": {"Tl": 0.74, "Ta": 2.31, "Br": -0.51}, "mean_basin_volumes_Å3": {"Tl": 28.8, "Ta": 12.1, "Br": 36.1}}, "structure": {"cell": {"a": 10.331, "b": 8.988, "c": 11.11, "beta": 87.27}, "sites": [["Tl", "4e", 0, 0.0208, 0.25], ["Ta", "4c", 0.25, 0.25, 0], ["Br", "8f", 0.0267, 0.3232, 0.0762], ["Br", "8f", 0.1855, 0.2852, 0.7852], ["Br", "8f", 0.1848, 0.0207, 0.4958]], "relaxed_in": "r²SCAN+rVV10", "starting_structure": "a calculated one from the Alexandria database"}, "ground_state": {"method": "r²SCAN+rVV10", "program": "our DFT code", "energy_above_hull_meV_per_atom": 0, "magnetic_order": "none"}, "run_times": {"this_property": ["Our DFT code, r²SCAN+rVV10 single point with Bader charges (16 atoms, 96 k-points): 8 s on 16 vCPUs (AMD EPYC)."]}}